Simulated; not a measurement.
{"formula": "Ca2Ti6O11N2", "space_group": "Cm", "property": "refractive index and optical absorption", "method": {"name": "r²SCAN by independent particles, moved to HSE06's gap, without excitons, local fields, phonons or spin–orbit coupling", "program": "dft", "known_error": "In our tests on 54 crystals with direct gaps over 1.2 eV, it missed the refractive index measured below the gap by 3% on average, while Abbe numbers were about a quarter too high, and absorption near the edge was often only half the measured."}, "notes": ["The onsets share the error of HSE06's gap. In our tests on 25 oxides of early transition metals to which it gave 2 to 4 eV, HSE06 missed the measured gap, mostly an edge of absorption, by 0.4 eV on average, and was usually too wide.", "Coordinates of k are in the reciprocal axes of the conventional cell.", "The remaining notes are on the crystal's structure and ground state.", "The gap in r²SCAN is typically 20 to 30% too narrow, by our tests."], "caution": "The crystal's structure or ground state is in some doubt; see the notes after the results.", "structure": {"cell": {"a": 14.661, "b": 3.775, "c": 9.388, "beta": 100.9}, "sites": [["Ca", "2a", 0, 0, 0], ["Ca", "2a", 0.0892, 0, 0.5492], ["Ti", "2a", 0.3126, 0, 0.0706], ["Ti", "2a", 0.3659, 0, 0.4014], ["Ti", "2a", 0.4115, 0, 0.7241], ["Ti", "2a", 0.66, 0, 0.8961], ["Ti", "2a", 0.6923, 0, 0.2547], ["Ti", "2a", 0.7743, 0, 0.5946], ["O", "2a", 0.1782, 0, 0.9318], ["O", "2a", 0.232, 0, 0.2485], ["O", "2a", 0.3848, 0, 0.939], ["O", "2a", 0.4098, 0, 0.2272], ["O", "2a", 0.4727, 0, 0.5437], ["O", "2a", 0.5361, 0, 0.8368], ["O", "2a", 0.5957, 0, 0.1082], ["O", "2a", 0.6475, 0, 0.4215], ["O", "2a", 0.6784, 0, 0.7071], ["O", "2a", 0.7762, 0, 0.0663], ["O", "2a", 0.8329, 0, 0.3979], ["N", "2a", 0.2917, 0, 0.5701], ["N", "2a", 0.8865, 0, 0.7345]], "relaxed_in": "r²SCAN", "starting_structure": "a calculated one from the Alexandria database"}, "values": {"refractive_index_at_long_wavelengths": 2.3, "electronic_permittivity": 5.3, "refractive_index_at_589_nm": 2.42, "refractive_index_at_589_nm_by_polarisation": {"at 24° from a": 2.26, "at 34° from c": 2.42, "along b": 2.58}, "birefringence_at_long_wavelengths": 0.241, "birefringence_at_589_nm": 0.327, "abbe_number": 13, "onset_of_direct_absorption_at_1_per_μm_eV": 3.26, "onset_above_band_gap_eV": 0.31, "onset_of_direct_absorption_at_10_per_μm_eV": 3.37, "direct_absorption_at_589_nm_per_μm": 0, "efficiency_of_an_ideal_solar_cell_0.5_μm_thick_by_direct_absorption_percent": 2.3}, "ground_state": {"method": "r²SCAN", "program": "dft", "energy_above_hull_meV_per_atom": 69, "magnetic_order": "none"}, "notes_on_the_results": {"notes": ["Every transition is moved up by 0.90 eV, which makes the least direct gap 3.24 eV, as in HSE06. The band gap in HSE06 is 2.95 eV, and without phonons nothing is absorbed between the two.", "The transition across r²SCAN's least direct gap, at a point near k = (0.05, 0.1, 0.49), is weak: its Kane energy 2|p|²/m is 0.09 eV, as a mean over polarisations. The first transition at that point whose mean Kane energy is 1 eV or more lies 1.66 eV higher.", "Some polarisation reaches 1 per μm at 3.24 eV, and at 3.58 eV all of them do, a spread of 0.34 eV. The first polarisation lies at 37° from c and the last at 25° from a, 89° apart.", "Up to 10 eV, the mean ε₂, smoothed by 0.1 eV, has peaks of 2.7 at 3.8 eV, 6.7 at 6.0 eV and 5.9 at 8.6 eV.", "Sunlight (AM1.5G) offers 2.1 mA/cm² above the band gap of 2.95 eV, of which a film 500 nm thick on a mirror, with no reflection at its front, absorbs 0.9 by direct transitions. With only the radiative loss of a perfect absorber with that gap, a film's efficiency would be 2.3%.", "The remaining notes are on the crystal's structure and ground state.", "Learned potentials relaxed some other structures of this formula and put them higher, and DFT didn't calculate them, so one may still be lower."]}, "run_times": {"this_property": ["HSE06 single point with band energies (21 atoms, 48 k-points, bands at 3 k-points): 52 s on 16 vCPUs (AMD EPYC).", "r²SCAN single point with independent-particle optics (21 atoms, 81 k-points, 182 bands, k·p interpolation between the k-points): 2.3 min on 4 vCPUs (AMD EPYC).", "r²SCAN single point with independent-particle optics (21 atoms, 81 k-points, 1 k-point for the optics, 70 empty bands): 64 s on 4 vCPUs (AMD EPYC).", "Together these used 27 vCPU-minutes."]}}